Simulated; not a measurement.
{"formula": "TiO2", "space_group": "P2_1/c", "property": "point defect", "of": {"defect": "C on O's site", "site": ["O", "4e", 0.0537, 0.742, 0.5366]}, "method": {"name": "r²SCAN supercell at one k-point, searched from several starting structures in PBEsol, relaxed in VASP, given its energies by single points in our DFT code, corrected for its size, and set against HSE06's band edges", "program": "VASP 6.6.1 for the supercells' structures, with our DFT code for their energies, our DFT code for the band edges and the permittivity, and pydefect 0.10.1 for the correction", "known_error": "Twenty-four acceptors' levels were 0.26 eV from measured ones on average, and mostly too deep; formation energies were 0.5 eV off for Schottky and Frenkel pairs, nearly all in halides, and a like calculation of neutral oxygen vacancies was 0.8 eV off. All those tests but the oxygen vacancies' had VASP's energies for the supercells, and not our DFT code's. The cells weren't relaxed again in our DFT code, which would usually change the energies only slightly. A capture's relaxation and emission peak are more sensitive to that."}, "notes": ["Its structure at a charge of +2 isn't described here, and may differ by bonds that are broken or made. No charge more positive than +4 was calculated, though it may reach one, so a level may be missing, and the formation energy too high. Only the nearest neighbours are listed, so longer bonds may be left out. In such a compound of Ti, HSE06's gap may be too wide as well as too narrow, and the levels' depths err with it. The edges' error also passes into the formation energies of charged states, and of those with a shallow or localised carrier.", "The remaining notes are on the crystal's structure and ground state.", "The gap in r²SCAN is typically 20 to 30% too narrow, by our tests."], "caution": "Some of these results are doubtful; see the notes after them.", "structure": {"cell": {"a": 4.804, "b": 4.866, "c": 5.04, "beta": 99.87}, "sites": [["Ti", "4e", 0.223, 0.0545, 0.2855], ["O", "4e", 0.0537, 0.742, 0.5366], ["O", "4e", 0.4365, 0.1777, 0.6477]], "relaxed_in": "r²SCAN", "starting_structure": "a calculated one from the Materials Project"}, "values": {"host_band_gap_eV": 3.84, "stable_charges": null, "transition_levels": [{"charges": "+4/+3", "above_valence_band_eV": 2.48, "below_conduction_band_eV": 1.36}, {"charges": "+3/+2", "above_valence_band_eV": null, "below_conduction_band_eV": null}, {"charges": "+2/-2", "above_valence_band_eV": null, "below_conduction_band_eV": null}], "formation_energy_with_fermi_level_at_valence_band_top_eV": {"+4": -5.13, "+3": -2.65, "+2": null, "+1": 2.37, "0": 4.79, "-1": 7.59, "-2": 9.73}, "formation_energy_with_fermi_level_in_mid_gap_eV": null, "growth_for_these_energies": {"favours_the_defect": "most", "chemical_potentials_from_elements_at_0_K_eV": {"C": 0.0, "O": -3.0}, "in_equilibrium_with": ["elemental C", "solid Ti₉O₁₇ from the Materials Project"]}, "unpaired_electrons": {"+4": 0, "+3": 1, "+2": 0, "-2": 0}, "capture_of_a_carrier": {"charge_before": -2, "captures": "hole", "zero_phonon_line_eV": 2.15, "relaxation_energy_eV": 0.62, "mean_phonon_energy_meV": 63, "huang_rhys_factor": null, "classical_barrier_to_nonradiative_capture_eV": null, "emission_peak_if_radiative_eV": 1.53, "emission_width_at_300_K_eV": 0.51}}, "ground_state": {"method": "r²SCAN", "program": "our DFT code", "energy_above_hull_meV_per_atom": 41, "magnetic_order": "none"}, "notes_on_the_results": {"notes": ["Charges from +4 to −2 were calculated, in a supercell of 96 atoms whose images lie 10.1 Å apart. There, at one mean-value k-point, away from Γ, VASP relaxed 23 defect structures with PBEsol, and then, with r²SCAN, the best at each charge that the defect held. A relaxation stops, often at its first step in the second functional, once it is predicted to gain under 4 meV more in the first or 8 meV in the second, and that gain is counted. One that runs out of steps may have up to 50 meV left. The size correction (after Kumagai and Oba) uses a static permittivity of 21 to 30 by axis. Of two sites it is on the one that is lowest at a charge of −2, by 0.72 eV in PBEsol. Its other charges were started only there, and on another site its levels may differ.", "Aligned by the mean electrostatic potential, HSE06's valence-band top lies 0.60 eV below r²SCAN's, and its conduction-band bottom 0.56 eV above r²SCAN's, whose gap is 2.68 eV with the supercell's settings. Unless it is said below, a deep level stays put while those edges move, so its depth changes by that edge's shift.", "The formation energies and levels are from single points in our DFT code with r²SCAN, at the same k-point, on the structures that VASP relaxed: the perfect cell's and the defect's at charges of +4, +3, +2, +1, 0, −1 and −2. The elements' energies are our DFT code's too, as the chemical potentials are. The structures, the spins, the orbitals that decide which states count and the relaxation that follows a capture are VASP's. So are r²SCAN's own gap and band edges above.", "At a charge of −2, it has 4 Ti at 1.99 to 2.06 Å and 2 O at 2.51 Å, where O had 4 Ti at 1.99 to 2.22 Å and 2 O at 2.42 Å. At a charge of +3, with one unpaired electron and 55% of the atoms' spin on one C and one Ti, it has 2 O at 1.35 Å and 1 Ti at 2.22 Å, where O had 4 Ti at 1.99 to 2.22 Å and 2 O at 2.42 Å (of which 3 Ti are now 2.38 to 3.72 Å away and 2 O are now 3.27 to 3.42 Å away), and lies 1.4 Å off the site. At a charge of +4, it has 2 O at 1.31 Å and 1 Ti at 2.39 Å, where O had 4 Ti at 1.99 to 2.22 Å and 2 O at 2.42 Å (of which 3 Ti are now 2.34 to 3.85 Å away and 2 O are now 3.30 to 3.56 Å away), and lies 1.6 Å off the site.", "At a charge of 0 it or the atoms near it can rearrange, but the best such structure that was found misses being stable by 0.01 eV where it comes nearest: it has 2 O at 1.45 to 2.54 Å and 4 Ti at 2.00 to 2.17 Å, where O had 4 Ti at 1.99 to 2.22 Å and 2 O at 2.42 Å, and lies 0.3 Å off the site.", "At a charge of −2 the defect can capture a hole from the valence-band top, which frees 2.15 eV. The atoms then move, by 1.3 amu^½ Å in mass-weighted distance, and give 0.62 eV to phonons, so the emission peaks at 1.53 eV. Of that relaxation, 0.18 eV is the correction for the cell's size, mostly for the ions' polarisation beyond it. The motion and its forces are only those within the cell. By the forces that set off that motion, the phonons' mean energy is 63 meV. That makes the band 0.47 eV wide at half its height in the cold, and 0.51 eV at 300 K. The classical barrier to capture and the Huang–Rhys factor are too sensitive to the small forces that were left on the initial structure to be given. Any error in HSE06's gap passes into these energies. This capture is at the level (−1/−2), 2.15 eV above the valence-band top and 1.69 eV below the conduction-band bottom. That isn't among the levels above, since the state at a charge of −1 misses being stable by 0.33 eV where it comes nearest. In that state, with one unpaired electron and 66% of the atoms' spin on one C and one Ti, it has 4 Ti at 2.01 to 2.23 Å and 2 O at 2.51 to 2.54 Å, where O had 4 Ti at 1.99 to 2.22 Å and 2 O at 2.42 Å. Stiff modes rule the phonons' mean energy, so a Huang–Rhys factor made from it would be a lower bound. In our tests in GaN, this method's emission peaks were 0.15 to 0.9 eV too low.", "The closed shell at a charge of +2 came out unstable beside a stable open one, from whose structure it wasn't started. So a lower form or spin of it may have been missed, and its energy and levels aren't settled. That charge may be the lowest in mid-gap, so the energy there isn't settled.", "These numbers aren't settled, and are only for information. The charges that came out stable are +4, +3 and −2. With the Fermi level at the valence-band top, the formation energy came out at −0.01 eV at a charge of +2. Counted from the valence-band top, the runs put the level (+3/−2) at 2.48 eV. In mid-gap the formation energy came out at 2.54 eV.", "O₂ is taken as no richer than at 1000 K and 1 bar, and all else is at 0 K. With the Fermi level less than 1.28 eV above the valence-band top its energy is below zero, so it would form until it had pushed the Fermi level back.", "The remaining notes are on the crystal's structure and ground state.", "The crystal lies 41 meV per atom above another structure of this formula, a measured one (COD 7206075) in space group I4_1/amd.", "Another structure of this formula, a measured one (COD 9001681) in space group P4_2/mnm, lies 27 meV per atom below the crystal."]}, "run_times": {"this_property": ["Our DFT code, r²SCAN single point (12 atoms, 90 k-points): 7 s on 4 vCPUs (AMD EPYC).", "Our DFT code, HSE06 single point with band energies (12 atoms, 90 k-points, bands at 5 k-points): 59 s on 16 vCPUs (AMD EPYC).", "Our DFT code, r²SCAN single point with band energies (12 atoms, 160 k-points, bands at 4 k-points): 10 s on 4 vCPUs (AMD EPYC).", "Our DFT code, r²SCAN DFPT Γ-point phonons, permittivity and Born charges with their ground state (12 atoms, 126 k-points, further k-points of its own for the field's response): 22 s on 16 vCPUs (AMD EPYC).", "pydefect, finite-size charge corrections, 27 runs: 2 to 4 s each on 4 vCPUs (AMD EPYC), summing to 75 s.", "Our DFT code, r²SCAN single point, 8 runs (96 atoms, 1 k-point): from 26 s to 2.8 min (spin-polarised, charged cell) on 4 vCPUs (Intel Xeon), summing to 12 min.", "Its runs, timed or not, include those on the perfect crystal, and any on an element, but not those behind its hull of competing phases."]}}